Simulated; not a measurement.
{"formula": "Na2HfSe2S", "space_group": "C2/m", "property": "Bader charges", "method": {"name": "r²SCAN, with Bader's analysis of the density", "program": "our DFT code", "known_error": "In our tests on over 100 crystals, our DFT code's and VASP's mean charges of an element differed by 0.01 e in the median, and by about 0.3 e at most, in perchlorates, where our DFT code's match a calculation with all the electrons."}, "notes": ["A Bader charge is not an oxidation state: in a salt it's usually smaller, and in an alloy it also counts how the atoms share the space.", "Our own script averages the atoms' charges, and gives any maximum of the density on a bond between two like atoms of a non-metal or metalloid to those atoms.", "The values leave out spin–orbit coupling.", "The remaining notes are on the crystal's structure and ground state.", "The gap in r²SCAN is typically 20 to 30% too narrow, by our tests."], "structure": {"cell": {"a": 6.858, "b": 11.75, "c": 7.118, "beta": 108.7}, "sites": [["Na", "2a", 0, 0, 0], ["Na", "2d", 0, 0.5, 0.5], ["Na", "4g", 0, 0.3479, 0], ["Hf", "4h", 0, 0.1619, 0.5], ["Se", "8j", 0.2441, 0.1807, 0.2729], ["S", "4i", 0.206, 0, 0.7144]], "relaxed_in": "r²SCAN", "starting_structure": "a calculated one from the Open Quantum Materials Database"}, "values": {"mean_charges_e": {"Na": 0.86, "Hf": 2.2, "Se": -1.29, "S": -1.34}, "mean_basin_volumes_Å3": {"Na": 9.3, "Hf": 13.0, "Se": 35.8, "S": 32.5}}, "ground_state": {"method": "r²SCAN", "program": "our DFT code", "energy_above_hull_meV_per_atom": 4, "magnetic_order": "none"}, "run_times": {"this_property": ["Our DFT code, r²SCAN single point with Bader charges (12 atoms, 160 k-points): 57 s on 4 vCPUs (Intel Xeon)."]}}